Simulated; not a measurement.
{"formula": "NH4BAsO4F", "space_group": "Cc", "property": "relaxed structure and formation energy", "method": {"name": "r²SCAN+rVV10", "program": "dft", "known_error": "On layered crystals in our tests, it missed measured formation enthalpies by 0.08 eV per atom and volumes by 1.9% on average. Its competing phases and elements may have used any of our builds. Put on one zero, their energies agreed within 0.13 meV per atom in nine of ten, but about one magnetic run in fifty ended in another state."}, "notes": ["A learned potential took the relaxation's first steps, and DFT finished it. No distortion of lower symmetry was looked for, except any that an order of spins or orbitals brings, so the crystal may be unstable against one.", "The hull is built from a list of measured and predicted phases of these elements, in the same method. Most of those were relaxed by a learned potential and then loosely by DFT, which in a few left the potential's cell as it was.", "The formation energy leaves out zero-point energy, which matters with so much hydrogen, and in our tests those of compounds rich in N–H bonds lay 0.06 to 0.19 eV per atom below their measured enthalpies.", "A label such as H1 counts that element's sites, in the structure's order.", "Our list of phases has no other structure of this formula, so none was compared.", "The gap in r²SCAN+rVV10 is typically 20 to 30% too narrow, by our tests."], "structure": {"cell": {"a": 4.404, "b": 8.079, "c": 12.468, "beta": 90.14}, "sites": [["N", "4a", 0, 0.1487, 0], ["H", "4a", 0.013, 0.2666, 0.032], ["H", "4a", 0.198, 0.0863, 0.0164], ["H", "4a", 0.3227, 0.4144, 0.5357], ["H", "4a", 0.4634, 0.3455, 0.4193], ["B", "4a", 0.3899, 0.3399, 0.8052], ["As", "4a", 0.397, 0.0174, 0.7223], ["O", "4a", 0.0164, 0.4695, 0.0975], ["O", "4a", 0.1179, 0.1286, 0.2226], ["O", "4a", 0.1658, 0.4736, 0.8169], ["O", "4a", 0.2236, 0.1896, 0.7729], ["F", "4a", 0.0249, 0.1777, 0.4064]], "relaxed_in": "r²SCAN+rVV10", "before_relaxation": {"source": "a calculated one from the Materials Project", "space_group": "Cc", "cell": {"a": 4.503, "b": 8.217, "c": 12.875, "beta": 90.09}, "sites": [["N", "4a", 0, 0.1487, 0], ["H", "4a", 0.0335, 0.2626, 0.0338], ["H", "4a", 0.1907, 0.0796, 0.0077], ["H", "4a", 0.3282, 0.4111, 0.5392], ["H", "4a", 0.4422, 0.3387, 0.4234], ["B", "4a", 0.4031, 0.3403, 0.803], ["As", "4a", 0.4105, 0.017, 0.7218], ["O", "4a", 0.0264, 0.4699, 0.0982], ["O", "4a", 0.1304, 0.1287, 0.2231], ["O", "4a", 0.1814, 0.4723, 0.8146], ["O", "4a", 0.2411, 0.1903, 0.7731], ["F", "4a", 0.0345, 0.1757, 0.4037]]}}, "values": {"formation_energy_eV_per_atom": -1.446, "energy_above_hull_meV_per_atom": 20, "cohesive_energy_eV_per_atom": 4.43, "band_gap_eV": 5.49, "gap_is_direct": true, "least_direct_gap_eV": 5.49, "density_g_per_cm3": 2.8, "volume_Å3_per_atom": 9.24, "magnetic_order": "none", "dimensions_of_bonding": 2, "is_polar": true, "nearest_neighbours_Å": {"N–H": 1.02, "B–F": 1.4, "B–O": 1.46, "As–O": 1.65}, "neighbours": {"N": "4 H (1 at 1.02 and 3 at 1.03 Å)", "H1, H2 and H3": "1 N at 1.03 Å, facing 1 O at 1.82 to 1.97 Å (N–H···O 160 to 178°)", "H4": "1 N at 1.02 Å, facing 1 O at 2.18 Å (N–H···O 139°)", "B": "1 F at 1.40 Å and 3 O (1 at 1.46 and 2 at 1.47 Å)", "As": "4 O (1 at 1.65, 1 at 1.70 and 2 at 1.71 Å) [AsO₄ tetrahedron, angles 103 to 116°]", "O1": "1 As at 1.65 Å", "O2, O3 and O4": "1 B at 1.46 to 1.47 Å and 1 As at 1.70 to 1.71 Å (B–O–As 123 to 128°)", "F": "1 B at 1.40 Å"}, "lowest_mixture_of_other_formulas": [{"formula": "H3BO3", "space_group": "P3_2", "share_of_atoms": 0.454, "formation_energy_eV_per_atom": -1.633, "structure_is_from": "the Materials Project"}, {"formula": "As2O3", "space_group": "P2_1/c", "share_of_atoms": 0.208, "formation_energy_eV_per_atom": -1.299, "structure_is_from": "the Materials Project"}, {"formula": "NH4BF4", "space_group": "Pnma", "share_of_atoms": 0.185, "formation_energy_eV_per_atom": -1.911, "structure_is_from": "the Materials Project"}, {"formula": "N2", "space_group": "P4_2/mnm", "share_of_atoms": 0.056, "formation_energy_eV_per_atom": -0.047, "structure_is_from": "the Materials Project"}, {"formula": "NH4F", "space_group": "P-43m", "share_of_atoms": 0.056, "formation_energy_eV_per_atom": -0.962, "structure_is_from": "our own calculations"}, {"formula": "H2O", "space_group": "R-3", "share_of_atoms": 0.042, "formation_energy_eV_per_atom": -1.067, "structure_is_from": "the Materials Project"}], "energy_above_that_mixture_meV_per_atom": 20}, "measured": ["Measured: volume 9.57 Å³/atom (293 K, diffraction)."], "notes_on_the_results": {"notes": ["Through its 3 O and 1 F, B shares corners with 3 As. Through its 4 O, As shares corners with 3 B. That count leaves out N.", "The strongest bonds, judged by their lengths, form layers and separate NH₄ groups, and the shortest contact between those is H–O at 1.82 Å. Between atoms other than H it is N–F at 2.77 Å.", "The formation energy is relative to N₂ molecules, H₂ molecules, α-rhombohedral B, grey As, O₂ molecules and F₂ molecules.", "The NH₄F in the mixture lies 11 meV per atom below a measured form, which is in space group P6_3mc (COD 2107259).", "The relaxed crystal is itself among the listed phases, one from the Materials Project, and the Materials Project or the COD lists a sample in its space group.", "No moments survive from a start with parallel spins.", "The band gap is direct, at Γ."]}, "run_times": {"relaxation_and_ground_state": ["The learned potential PET-MAD, first guess at the structure, which DFT may not use (24 atoms): 14 s on 4 vCPUs (AMD EPYC).", "r²SCAN+rVV10 single point (24 atoms, 50 k-points, spin-polarised): 11 s on 16 vCPUs (AMD EPYC).", "r²SCAN+rVV10 relaxation, 2 runs (24 atoms): 15 s (192 k-points, 2 steps) and 20 s (50 k-points, 9 steps) on 16 vCPUs (AMD EPYC).", "r²SCAN+rVV10 single point with band energies (24 atoms, 50 k-points, bands at 75 k-points): 13 s on 16 vCPUs (AMD EPYC).", "r²SCAN+rVV10 single point with band energies (24 atoms, 50 k-points, bands at 5 k-points): 13 s on 4 vCPUs (AMD EPYC).", "Together these used 18 vCPU-minutes."]}}